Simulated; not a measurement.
{"formula": "BaIn2O4", "space_group": "Pnma", "property": "lattice thermal conductivity", "of": {"temperature_K": 600}, "method": {"name": "the phonons' Boltzmann equation with three-phonon, four-phonon and isotope scattering, and wave-like tunnelling between branches, on forces from r²SCAN", "program": "The DFT code, phono3py 4.13 and FourPhonon 1.3, with our own scripts for the force constants", "known_error": "In our test of r²SCAN near 300 K on 7 crystals with such strongly damped phonons, it was typically a factor of 1.4 from the measured value, and mostly too low."}, "notes": ["The crystal is taken as perfectly ordered, and any mixing of its elements on one kind of site, as in a solid solution, would usually lower the conductivity, and greatly if their masses differ widely.", "The conductivity is a mean over directions, for the perfect lattice as it is at 0 K, whether or not that survives to this temperature.", "The force constants were fitted to the forces in 50 randomly displaced supercells, with Born charges found by perturbation theory with r²SCAN.", "The strongest bonds set the cubic forces' share, which says little of a loosely held atom.", "The carriers' medians are weighted by the heat that each mode carries, and that of the free path needn't be the product of the other two. These medians follow whichever modes still carry the heat, so more scattering can raise them.", "The carriers' speed along a direction is only its part that way, and the figures that name no direction are of the mean.", "Branches are counted from the lowest at each wavevector.", "The phonons' mesh has 195 wavevectors, and a listed mode's share of the heat is that of all its equivalent wavevectors together. The modes nearest Γ also stand for the longer waves that the mesh misses, so their shares, and those of the lowest frequencies, depend on the mesh.", "Tunnelling between branches is in the conductivity, and is left out of the shares of the heat and of the medians.", "The grains' walls are taken to scatter every phonon. The values by axis within one grain have the bulk crystal's tunnelling.", "An element's sites are numbered in the order in which the structure lists them.", "Wavevectors q are in the reciprocal axes of the conventional cell.", "The remaining notes are on the crystal's structure and ground state.", "The gap in r²SCAN is typically 20 to 30% too narrow, by our tests."], "caution": "Some of these results are doubtful; see the notes after them.", "structure": {"cell": {"a": 10.158, "b": 3.328, "c": 11.761}, "sites": [["Ba", "4c", 0.2451, 0.25, 0.1514], ["In", "4c", 0.0701, 0.25, 0.3906], ["In", "4c", 0.0793, 0.25, 0.8937], ["O", "4c", 0.0716, 0.25, 0.5744], ["O", "4c", 0.2934, 0.25, 0.8471], ["O", "4c", 0.3857, 0.25, 0.5153], ["O", "4c", 0.4786, 0.25, 0.2825]], "relaxed_in": "r²SCAN", "starting_structure": "a calculated one from the Alexandria database"}, "values": {"conductivity_W_per_m_K": 3.1, "conductivity_by_axis_W_per_m_K": {"a": 2.7, "b": 4.5, "c": 2.2}, "isotopically_pure_conductivity_W_per_m_K": 3.1, "conductivity_in_100_nm_grains_W_per_m_K": 2.6, "conductivity_by_axis_within_one_100_nm_grain_W_per_m_K": {"a": 2.1, "b": 3.9, "c": 1.8}, "frequency_below_which_heat_is_carried_in_100_nm_grains_cm-1": {"50%": 75, "90%": 167}, "percent_of_heat_by_the_lowest_three_branches_in_100_nm_grains": 39, "lattice_thermal_diffusivity_mm2_per_s": 1.1, "isochoric_heat_capacity_MJ_per_m3_K": 2.78, "heat_carriers": {"median_free_path_nm": 14, "median_speed_km_per_s": 2.7, "median_lifetime_ps": 5.2, "percent_of_heat_capacity_that_carries_half_the_heat": 0.89}, "heat_carriers_along_the_best_direction": {"median_speed_km_per_s": 2.0, "median_lifetime_ps": 3.0, "percent_of_heat_capacity_that_carries_half_the_heat": 1.6}, "heat_carriers_along_the_worst_direction": {"median_speed_km_per_s": 2.1, "median_lifetime_ps": 7.4, "percent_of_heat_capacity_that_carries_half_the_heat": 0.19}, "frequency_below_which_heat_is_carried_cm-1": {"50%": 64, "90%": 154}, "percent_of_heat_by_frequency_cm-1": {"0 to 25": 7, "25 to 50": 31, "50 to 75": 21, "75 to 100": 11, "100 to 125": 10, "125 to 150": 10, "150 to 175": 4, "175 to 200": 1, "200 to 225": 2, "over 225": 4}, "percent_of_heat_by_branch": {"1": 15, "2": 19, "3": 14, "4": 5, "5": 6, "6": 2, "7 to 84": 39}, "modes_that_carry_the_most_heat": [{"branch": 3, "at": "q = (0, 1/13, 0)", "equivalent_wavevectors": 2, "frequency_cm-1": 46, "speed_km_per_s": 5.9, "lifetime_ps": 17, "percent_of_heat": 4.4}, {"branch": 3, "at": "q = (1/5, 0, 0)", "equivalent_wavevectors": 2, "frequency_cm-1": 36, "speed_km_per_s": 5.4, "lifetime_ps": 21, "percent_of_heat": 3.4}, {"branch": 3, "at": "q = (1/5, 1/13, 0)", "equivalent_wavevectors": 4, "frequency_cm-1": 56, "speed_km_per_s": 5.4, "lifetime_ps": 9.2, "percent_of_heat": 3.2}, {"branch": 2, "at": "q = (1/5, 1/13, 1/3)", "equivalent_wavevectors": 8, "frequency_cm-1": 44, "speed_km_per_s": 3.0, "lifetime_ps": 9.9, "percent_of_heat": 2.3}, {"branch": 2, "at": "q = (1/5, 0, 0)", "equivalent_wavevectors": 2, "frequency_cm-1": 20, "speed_km_per_s": 3.0, "lifetime_ps": 40, "percent_of_heat": 2.1}, {"branch": 2, "at": "q = (0, 0, 1/3)", "equivalent_wavevectors": 2, "frequency_cm-1": 29, "speed_km_per_s": 2.9, "lifetime_ps": 24, "percent_of_heat": 2.1}, {"branch": 5, "at": "q = (0, 1/13, 1/3)", "equivalent_wavevectors": 4, "frequency_cm-1": 66, "speed_km_per_s": 4.6, "lifetime_ps": 6.6, "percent_of_heat": 2.0}, {"branch": 2, "at": "q = (1/5, 1/13, 0)", "equivalent_wavevectors": 4, "frequency_cm-1": 33, "speed_km_per_s": 3.2, "lifetime_ps": 16, "percent_of_heat": 2.0}], "heat_capacity_weighted_anharmonic_linewidth_percent_of_frequency": 4.9, "cubic_forces_at_classical_thermal_displacements_percent_of_harmonic": 24, "four_phonon_percent_of_heat_carrying_phonons_scattering": 7, "tunnelling_percent_of_conductivity": 18}, "ground_state": {"method": "r²SCAN", "program": "dft", "energy_above_hull_meV_per_atom": 0, "magnetic_order": "none"}, "notes_on_the_results": {"notes": ["The conductivity would be 6% higher without four-phonon scattering, and unchanged in the relaxation-time approximation.", "Our own correction for the longest sound waves, which phono3py's mesh samples poorly, gives 12% of the conductivity.", "Tunnelling isn't calculated again for the mean values without four-phonon scattering, with one isotope of each element and in grains, but is held at 0.56 W/(m K).", "By the fitted force constants, the lowest optical mode at Γ is 58 cm⁻¹, moving the atoms mostly along b, with 58% of its kinetic energy on Ba and 35% on In (32% on In1); and the lowest mode of the waves that double the cell, at q = (0, 0, 1/2), is 38 cm⁻¹, moving the atoms mostly along b, with 48% of its kinetic energy on In (28% on In1 and 21% on In2), 39% on Ba and 12% on O. Under 40 cm⁻¹ the fit can be off by tens of cm⁻¹, and can hide a weak instability.", "At 600 K its phonons are strongly damped. Heat then also shifts their frequencies, which is left out, and can change the value by a third or more.", "A separate calculation of its harmonic spectrum, by frozen waves, found no imaginary mode at its own wavevectors."]}, "run_times": {"this_property": ["Drawing of randomly displaced supercells: 2 s on 4 vCPUs (AMD EPYC).", "r²SCAN single point, 54 runs: from 11 s (140 atoms, 1 k-point) to 30 s (140 atoms, 2 k-points) on 16 vCPUs, summing to 16 min.", "r²SCAN DFPT permittivity and Born charges with their ground state (28 atoms, 40 k-points, further k-points of its own for the field's response): 54 s on 16 vCPUs (AMD EPYC).", "phono3py and FourPhonon, phonon Boltzmann transport with three-phonon scattering and randomly sampled four-phonon processes, after a fit of force constants to given forces (28 atoms, 195 three-phonon q-points): 6.0 min on 16 vCPUs (Intel Xeon).", "Together these used 6.0 vCPU-hours."]}}